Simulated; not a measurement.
{"formula": "Zn3Cr4(PO4)6", "space_group": "P-1", "property": "electric field gradients and quadrupole couplings", "method": {"name": "r²SCAN+U (U = 1 eV on Cr)", "program": "dft", "known_error": "In our tests on 74 crystals, none a known magnet or with a U, 83 quadrupole couplings lay typically 10% from the measured ones, but small ones can be far off, and in four salts with nearly degenerate d orbitals Fe's Mössbauer splittings were mostly 1.6 to 3 times too large."}, "notes": ["The gradients are for atoms at rest. Vzz is the tensor's principal value of largest size. A coupling is the size of eQVzz/h, for the isotope's tabulated quadrupole moment Q (Stone, IAEA, INDC(NDS)-0833, 2021). A site's number counts its element's sites in the structure's order.", "The gradients are those of the magnetic state, whose order, uneven filling of the orbitals or slight distortion can give a site a gradient or an asymmetry that the structure's symmetry forbids. Where it makes a site's atoms differ, the largest is given. An NQR line leaves out the hyperfine field of that order, which would split it.", "The remaining notes are on the crystal's structure and ground state.", "In our tests on oxides, the gap in r²SCAN with a U missed measured ones by 0.5 eV on average, and was about as often too wide as too narrow.", "r²SCAN+U can choose the wrong magnetic order, or give one to a crystal that really has none."], "caution": "Some of these results are doubtful; see the notes after them.", "values": {"sites": {"Zn1": {"Vzz_1e21_V_per_m2": -6.65, "asymmetry": 0.42, "Vzz_axis": "towards a neighbouring O", "isotope": "67Zn", "quadrupole_coupling_size_MHz": 19.6, "highest_NQR_line_MHz": 5.7}, "Zn2": {"Vzz_1e21_V_per_m2": 7.68, "asymmetry": 0.45, "Vzz_axis": "at 90° to its shortest bond (to O)", "isotope": "67Zn", "quadrupole_coupling_size_MHz": 22.7, "highest_NQR_line_MHz": 6.55}, "Cr1": {"Vzz_1e21_V_per_m2": -2.41, "asymmetry": 0.16, "isotope": "53Cr", "quadrupole_coupling_size_MHz": 8.73, "highest_NQR_line_MHz": 4.38}, "Cr2": {"Vzz_1e21_V_per_m2": -3.22, "asymmetry": 0.38, "isotope": "53Cr", "quadrupole_coupling_size_MHz": 11.7, "highest_NQR_line_MHz": 5.97}, "P1": {"Vzz_1e21_V_per_m2": -3.03, "asymmetry": 0.38}, "P2": {"Vzz_1e21_V_per_m2": -1.98, "asymmetry": 0.28}, "P3": {"Vzz_1e21_V_per_m2": 1.39, "asymmetry": 0.86}, "O1": {"Vzz_1e21_V_per_m2": 9.8, "asymmetry": 0.63, "isotope": "17O", "quadrupole_coupling_size_MHz": 6.07, "highest_NQR_line_MHz": 1.71}, "O2": {"Vzz_1e21_V_per_m2": 9.72, "asymmetry": 0.94, "isotope": "17O", "quadrupole_coupling_size_MHz": 6.02, "highest_NQR_line_MHz": 1.61}, "O3": {"Vzz_1e21_V_per_m2": 9.53, "asymmetry": 0.82, "isotope": "17O", "quadrupole_coupling_size_MHz": 5.9, "highest_NQR_line_MHz": 1.61}, "O4": {"Vzz_1e21_V_per_m2": 10.4, "asymmetry": 0.13, "isotope": "17O", "quadrupole_coupling_size_MHz": 6.41, "highest_NQR_line_MHz": 1.92}, "O5": {"Vzz_1e21_V_per_m2": 10.6, "asymmetry": 0.17, "isotope": "17O", "quadrupole_coupling_size_MHz": 6.55, "highest_NQR_line_MHz": 1.96}, "O6": {"Vzz_1e21_V_per_m2": 9.64, "asymmetry": 0.78, "isotope": "17O", "quadrupole_coupling_size_MHz": 5.97, "highest_NQR_line_MHz": 1.64}, "O7": {"Vzz_1e21_V_per_m2": 11.0, "asymmetry": 0.08, "isotope": "17O", "quadrupole_coupling_size_MHz": 6.83, "highest_NQR_line_MHz": 2.05}, "O8": {"Vzz_1e21_V_per_m2": -9.3, "asymmetry": 0.85, "isotope": "17O", "quadrupole_coupling_size_MHz": 5.76, "highest_NQR_line_MHz": 1.56}, "O9": {"Vzz_1e21_V_per_m2": 10.3, "asymmetry": 0.83, "isotope": "17O", "quadrupole_coupling_size_MHz": 6.4, "highest_NQR_line_MHz": 1.74}, "O10": {"Vzz_1e21_V_per_m2": 9.44, "asymmetry": 0.95, "isotope": "17O", "quadrupole_coupling_size_MHz": 5.84, "highest_NQR_line_MHz": 1.56}, "O11": {"Vzz_1e21_V_per_m2": 11.2, "asymmetry": 0.14, "isotope": "17O", "quadrupole_coupling_size_MHz": 6.94, "highest_NQR_line_MHz": 2.07}, "O12": {"Vzz_1e21_V_per_m2": 9.76, "asymmetry": 0.92, "isotope": "17O", "quadrupole_coupling_size_MHz": 6.04, "highest_NQR_line_MHz": 1.62}}}, "structure": {"cell": {"a": 6.293, "b": 7.837, "c": 9.277, "alpha": 105.43, "beta": 108.04, "gamma": 101.44}, "sites": [["Zn", "1a", 0, 0, 0], ["Zn", "2i", 0.2907, 0.8138, 0.2951], ["Cr", "2i", 0.0489, 0.7149, 0.5228], ["Cr", "2i", 0.3819, 0.4582, 0.1089], ["P", "2i", 0.0939, 0.5977, 0.8342], ["P", "2i", 0.2247, 0.1468, 0.7654], ["P", "2i", 0.3942, 0.2347, 0.3679], ["O", "2i", 0.0132, 0.187, 0.6554], ["O", "2i", 0.0718, 0.549, 0.6552], ["O", "2i", 0.1204, 0.5333, 0.1589], ["O", "2i", 0.1177, 0.7952, 0.9165], ["O", "2i", 0.2092, 0.9457, 0.702], ["O", "2i", 0.2234, 0.2003, 0.9393], ["O", "2i", 0.2472, 0.2865, 0.4642], ["O", "2i", 0.2745, 0.0356, 0.2397], ["O", "2i", 0.3151, 0.5445, 0.9194], ["O", "2i", 0.3677, 0.7564, 0.5051], ["O", "2i", 0.4473, 0.368, 0.2826], ["O", "2i", 0.4552, 0.2678, 0.7683]], "relaxed_in": "r²SCAN+U (U = 1 eV on Cr)", "starting_structure": "a calculated one from the Open Quantum Materials Database"}, "ground_state": {"method": "r²SCAN+U", "program": "dft", "energy_above_hull_meV_per_atom": 0, "magnetic_order": "antiferromagnetic"}, "notes_on_the_results": {"notes": ["Where the asymmetry is near 1, Vzz's sign and axis say little."]}, "run_times": {"this_property": ["r²SCAN+U single point with electric field gradients (74 atoms, 48 k-points, spin-polarised): 1.9 min on 16 vCPUs (AMD EPYC)."]}}